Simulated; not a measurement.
{"formula": "CsRb2Np3O12", "space_group": "R-3m", "property": "relaxed structure and formation energy", "method": {"name": "r²SCAN", "program": "dft", "known_error": "On compounds of Pa to Cm in our tests, with or without rVV10, it missed over 50 measured formation enthalpies by 0.07 to 0.08 eV per atom and 147 volumes by 2.2% on average."}, "notes": ["A learned potential took the relaxation's first steps, and DFT finished it. No distortion of lower symmetry was looked for, except any that an order of spins or orbitals brings, so the crystal may be unstable against one.", "The values with spin–orbit coupling rest on a further run, with no atom moved. All the others leave it out. With Pa to Cm we haven't tested the coupling's effect on the formation energy against measurement, and it can differ much between functionals and between programs.", "The hull is built from a list of measured and predicted phases of these elements, in the same method. Most of those were relaxed by a learned potential and then loosely by DFT, which in a few left the potential's cell as it was.", "In our tests the cohesive energies of Th to Cm missed by up to 1 eV per atom.", "A label such as O1 counts that element's sites, in the structure's order.", "The formation energy is relative to bcc Cs, bcc Rb, α-Np and O₂ molecules.", "Our list of phases has no other structure of this formula, so none was compared.", "Neptunium has no stable isotope, so this crystal is radioactive.", "Where empty 5f levels set the gap, that in r²SCAN can be far narrower than a hybrid functional's, and we haven't tested it against measurement.", "With spin–orbit coupling a gap in r²SCAN is usually too narrow, so it needn't be nearer the real one than the gap without."], "structure": {"cell": {"a": 7.967, "c": 18.624}, "sites": [["Cs", "3a", 0, 0, 0], ["Rb", "6c", 0, 0, 0.3891], ["Np", "9d", 0.5, 0, 0.5], ["O", "18h", 0.1287, 0.8713, 0.1446], ["O", "18h", 0.1319, 0.8681, 0.7397]], "relaxed_in": "r²SCAN", "before_relaxation": {"source": "a calculated one from the Alexandria database", "space_group": "R-3m", "cell": {"a": 8.045, "c": 19.093}, "sites": [["Cs", "3a", 0, 0, 0], ["Rb", "6c", 0, 0, 0.3839], ["Np", "9d", 0.5, 0, 0.5], ["O", "18h", 0.1274, 0.8726, 0.1473], ["O", "18h", 0.1351, 0.8649, 0.7394]]}}, "values": {"formation_energy_eV_per_atom": -2.588, "energy_above_hull_meV_per_atom": 53, "cohesive_energy_eV_per_atom": 5.33, "band_gap_eV": 1.23, "gap_is_direct": true, "least_direct_gap_eV": 1.23, "density_g_per_cm3": 5.87, "volume_Å3_per_atom": 18.96, "magnetic_order": "none", "formation_energy_with_spin_orbit_eV_per_atom": -2.641, "band_gap_with_spin_orbit_eV": 0.81, "least_direct_gap_with_spin_orbit_eV": 0.81, "dimensions_of_bonding": 3, "is_polar": false, "nearest_neighbours_Å": {"Np–O": 1.81, "Rb–O": 3.01, "Cs–O": 3.09}, "neighbours": {"Cs": "12 O (6 at 3.09 and 6 at 3.23 Å)", "Rb": "9 O (3 at 3.01, 3 at 3.27 and 3 at 3.76 Å) [6 more O at 4.02 Å]", "Np": "6 O (2 at 1.81 and 4 at 2.13 Å, the nearest two 180° apart) [NpO₆ octahedron, uneven bonds]", "O1": "2 Np at 2.13 Å (139° apart), 1 Cs at 3.23 Å and 2 Rb at 3.27 and 3.76 Å", "O2": "1 Np at 1.81 Å, 1 Rb at 3.01 Å and 1 Cs at 3.09 Å"}, "shortest_distances_of_other_pairs_Å": {"Cs–Np": 3.86, "Np–Np": 3.98}, "lowest_mixture_of_other_formulas": [{"formula": "Rb2Np2O7", "space_group": "Imma", "share_of_atoms": 0.611, "formation_energy_eV_per_atom": -2.879, "structure_is_by_analogy": true}, {"formula": "CsNpO4", "space_group": "P2_1/c", "share_of_atoms": 0.333, "formation_energy_eV_per_atom": -2.639, "structure_is_by_analogy": true}, {"formula": "O2", "space_group": "C2/m", "share_of_atoms": 0.056, "formation_energy_eV_per_atom": -0.028, "structure_is_from": "the Materials Project"}], "energy_above_that_mixture_meV_per_atom": 53}, "notes_on_the_results": {"notes": ["Through its 6 O, Np shares corners with 4 Np (Np–O–Np 139°). That count leaves out Cs and Rb.", "No moments survive from a start with parallel spins.", "The band gap is direct, at the zone-boundary point k = (0, 0, 1.5). Here k is in the reciprocal axes of the conventional cell."]}, "run_times": {"relaxation_and_ground_state": ["The learned potential PET-OMat, first guess at the structure, which DFT may not use (18 atoms): 12 s on 4 vCPUs (AMD EPYC).", "r²SCAN single point, 3 runs (18 atoms): from 9 s (3×3×3 k-mesh) to 40 s (5×5×5 k-mesh) on 4 vCPUs, summing to 75 s.", "r²SCAN single point (18 atoms, 3×3×3 k-mesh, spin-polarised): 25 s on 16 vCPUs (Intel Xeon).", "r²SCAN relaxation (18 atoms, 3×3×3 k-mesh, 7 steps): 71 s on 4 vCPUs (AMD EPYC).", "r²SCAN single point with band energies (18 atoms, 3×3×3 k-mesh, bands at 40 k-points): 8 s on 16 vCPUs (AMD EPYC).", "r²SCAN single point with band energies (18 atoms, 3×3×3 k-mesh, bands at 3 k-points): 16 s on 4 vCPUs (Intel Xeon).", "r²SCAN+SOC single point with band energies, 2 runs (18 atoms, 3×3×3 k-mesh): 61 s (bands at 8 k-points) and 3.4 min (with a search for the band edges over many further k-points) on 16 vCPUs.", "Together these used 90 vCPU-minutes."]}}